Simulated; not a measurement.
{"formula": "Ni2As2O7", "space_group": "C2/m", "property": "surface energy and band edges", "of": {"face": "(1 1 1)", "termination": "O, with O at 0.49 Å and Ni at 0.58 Å beneath it as cut"}, "method": {"name": "r²SCAN+U (U = 2.4 eV on Ni) on a slab, with HSE06 for the band edges that are marked so", "program": "dft", "known_error": "Magnets with a gap are untested, and on ten faces of other crystals ionisation energies were on average 0.8 eV too low in r²SCAN and 0.4 eV off in HSE06, and up to 1.7 and 1.1 too low. No slab in those tests had a U."}, "notes": ["The slab was started in the crystal's magnetic order, and no other was tried at the face.", "The band edges are the crystal's own, and leave out the face's states in the gap.", "The moments are sizes, for each element's outermost atoms, however deep those lie. Each is within a sphere whose radius is about 0.4 of its atom's shortest bond, so a change in that bond at the face changes the value by that alone.", "The cut breaks 5.0 As–O (1.69 Å) and 5.0 Ni–O (2.07 Å) bonds per nm², for the two new faces together.", "With a U, the d or f electrons at a face may have several states, and no other was sought.", "The slab is bare and stoichiometric. A learned potential (PET-OMat) chose its cut and starting positions, from which r²SCAN+U relaxed it, with its middle held. A reconstruction may have been missed.", "The remaining notes are on the crystal's structure and ground state.", "A real form can lie above another if it is made at high pressure or temperature. DFT can also misrank two forms, as r²SCAN puts rutile above anatase, and hcp Co above bcc.", "In our tests on oxides of divalent Mn or Ni, the gap in r²SCAN with a U was mostly too narrow, by up to 1.8 eV.", "r²SCAN+U can choose the wrong magnetic order, or give one to a crystal that really has none."], "caution": "Some of these results are doubtful; see the notes after them.", "values": {"surface_energy_J_per_m2": 0.75, "ionisation_energy_eV": 7.96, "electron_affinity_eV": 4.43, "ionisation_energy_hse06_eV": 8.68, "electron_affinity_hse06_eV": 4.02, "gap_at_face_eV": 3.16, "filled_surface_states_above_valence_top_eV": 0.24, "empty_surface_states_below_conduction_bottom_eV": 0.12, "tensile_surface_stress_averaged_over_directions_N_per_m": 1.1, "outer_atoms_move_out_from_slab_middle_A": {"O": -0.09}, "moment_within_spheres_of_topmost_atoms_μB": {"Ni": 1.68}, "their_moment_within_spheres_in_the_crystal_μB": {"Ni": 1.73}}, "structure": {"cell": {"a": 6.466, "b": 8.506, "c": 4.752, "beta": 101.93}, "sites": [["Ni", "4g", 0, 0.3123, 0], ["As", "4i", 0.2381, 0, 0.4014], ["O", "2c", 0, 0, 0.5], ["O", "4i", 0.402, 0, 0.7286], ["O", "8j", 0.2385, 0.1668, 0.2131]], "relaxed_in": "r²SCAN+U (U = 2.4 eV on Ni)", "starting_structure": "a calculated one from the Materials Project", "slab": {"atoms": 132, "thickness_A": 19.1, "surface_cell": {"a": 5.34, "b": 15.16, "gamma": 96.3}}}, "ground_state": {"method": "r²SCAN+U", "program": "dft", "energy_above_hull_meV_per_atom": 34, "magnetic_order": "antiferromagnetic"}, "notes_on_the_results": {"notes": ["Relaxing forms new As–O bonds of 1.69 Å in place of severed ones.", "It moves O atoms by up to 1.7 Å, so the values are of a face that has rearranged, and may no longer end as it was cut.", "Relaxed in a learned potential, the crystal itself gains a little by distorting, which may have lowered this surface energy by up to 0.04 J/m².", "The remaining notes are on the crystal's structure and ground state.", "Another structure of this formula, a measured one (COD 2104873) in space group P1, lies 9 meV per atom below the crystal."]}, "run_times": {"this_property": ["The learned potential PET-OMat, first guess at the structure, which DFT may not use (22 atoms): 11 s on 4 vCPUs (Intel Xeon).", "The learned potential PET-OMat, screening and relaxations of candidate slabs, 4 runs: from 2.2 min (at most 96 atoms, 1 face) to 7.9 min (at most 96 atoms, 10 faces) on 16 vCPUs (AMD EPYC), summing to 20 min.", "r²SCAN+U relaxation in a fixed cell, 6 runs (6 k-points, spin-polarised, cell with vacuum): from 56 s (66 atoms, 5 steps) to 3.8 min (132 atoms, 7 steps) on 16 vCPUs (AMD EPYC), summing to 13 min.", "r²SCAN+U single point, 12 runs (spin-polarised): from 13 s (22 atoms, 60 k-points) to 3.2 min (132 atoms, 8 k-points, cell with vacuum) on 16 vCPUs (AMD EPYC), summing to 14 min.", "r²SCAN+U single point with band energies, 3 runs (spin-polarised, cell with vacuum): from 3.0 min (88 atoms, 12 k-points, bands at 22 k-points) to 7.5 min (132 atoms, 8 k-points, bands at 22 k-points) on 16 vCPUs (AMD EPYC), summing to 14 min.", "r²SCAN+U single point with band energies, 2 runs (22 atoms, 30 k-points, bands at 1 k-point, spin-polarised): 16 s each on 4 vCPUs (AMD EPYC).", "HSE06 single point with band energies (22 atoms, 30 k-points, bands at 3 k-points, spin-polarised): 67 s on 16 vCPUs (AMD EPYC).", "HSE06 single point, unfinished, 2 runs (66 atoms, spin-polarised, cell with vacuum): 7.5 h (6 k-points) and 7.5 h (4 k-points) on 16 vCPUs (AMD EPYC).", "HSE06 single point (88 atoms, 3 k-points, spin-polarised, cell with vacuum): 76 min on 32 vCPUs (AMD EPYC).", "Together these used 297 vCPU-hours.", "These runs were for 3 cuts of its faces together."]}}